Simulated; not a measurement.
{"kind": "the pinning of a ferroelectric domain wall by a point defect", "material": "Hf₀.₅Zr₀.₅O₂ (ordered, in planes that alternate along c)", "phase": "the polar orthorhombic phase (Pca2₁), with its long axis a, its polar and spacer layers of oxygen stacked along b, and its polar axis c. Its non-polar parent is taken as the cubic fluorite", "condition": "on its own relaxed lattice", "wall": "180° wall on (010), with the tetragonal pattern reversed and the polar layers in register, which is locally Pbca", "domains": "B is A under the operation (a,b,−c) about a cation's site of the cubic fluorite. The tetragonal pattern is the oxygen columns' alternating shift along a.", "route": "As the wall moves, the threefold oxygens pass through the cations' plane, into the next tetrahedron along c. A layer that is half switched shears towards the monoclinic phase, and isn't counted as a form of this wall.", "defect": "Si in place of Hf paired with a vacancy of O, neutral", "site": "at (0, 0, 0) and (0.25, −0.25, 0.25) of the non-polar parent's cell. The oxygen's site has 3 cation neighbours in A and 3 in B", "method": "Plane-wave PAW DFT at 0 K, with no applied field and no zero-point energy, in our DFT code, whose builds are named with the runs below. The main method is r²SCAN+rVV10, on whose forces the structures were relaxed. The periodic cell has 168 sites and two walls, and is 35 Å long. Its vectors are held at the clean cell's, midway through a step. The defect repeats every 7.3 Å along the wall, one to 53 Å², and every energy is for that area. One wall was put at 4 places, 5.0 Å apart. At each, the defect began on its own site, wherever the switching had carried that, and its diffusion wasn't searched. Deep in a domain the defect lies 12.0 Å or more from either wall. Each time DFT relaxed it, the learned potential PET-MAD then relaxed 11 shaken copies, and DFT tried the lowest other forms that it found, and those from the wall's other places, if any. PET-MAD also relaxed up to 22 starts each time with one nearby oxygen moved by about 1 Å. DFT tried up to three low forms from those, and any like forms from the other places, short of a hop, which lowered 5 of the 6 structures, by up to 0.39 eV. Switching carries one part of the defect along, and a wall that leaves it behind wasn't calculated. A wall's stated distance leaves out any slide or lean of under a fifth of a step. At its lowest place, the host's moves and any empty site count from a clean cell whose wall lies only about there, which can shift them by 0.1 Å or more. A climbing elastic band joins each place to the next. It began on the clean wall's path, and on another too where PET-MAD found a lower one from other orders of the moving rows. The values in r²SCAN, PBEsol, LDA and HSE06 are single points on the main method's structures, stretched to each one's own lattice, which tend to agree better than separate relaxations would. Our DFT code's energies are on a shifted 2×2×1 k-mesh, at a cutoff of 540 eV (510 in HSE06). Its search for lower electronic states was on for each of those points. They began as closed shells, and all of the main method's were also tested with spin.", "numerical_checks": "For 55 cases in AlN, GaN and ZnO, a cell of 1.5 or 2 times the area, with longer columns, changed 54 bindings by 0.012 eV on average (7% of their mean size, and 0.15 eV at most, though some under 0.04 eV rose by half or more), and one by 0.22 eV, or 46% (GaN's N vacancy with a charge of +3, which took another form in the wider cell). But the barrier through the defect, less the clean wall's, fell in 46 of the 47 that have one, on average by about 100% of its mean size, and in nine enough to change its sign. For three defects in PbTiO₃, at 2.25 times the area, those two changes were 27% and 87%. For six at HfO₂'s Pbca wall, at twice the area, they were 7% and 104%, and for a charged vacancy the second changed sign. At another of HfO₂'s (010) walls three bindings fell by 8 to 38%, most for a charged vacancy that had held the wall partway through a step. So barriers, and such bindings, hold only for the cell that is named. Other walls of fluorites, and the niobates, hadn't been compared so. In 16 cases VASP's bindings on the same structures differed by 4% on average. Three times as many shaken copies changed none of 15 defects in AlN, HfO₂ and PbTiO₃ by over 1 meV, but shakes can miss a lower form altogether. Only fluorites can have had such starts, and the method says if they did. ", "series": ["The 180° wall on (010), with the tetragonal pattern reversed and the polar layers in register, which is locally Pbca, moving so that the threefold oxygens pass through the cations' plane, into the next tetrahedron along c, in Hf₀.₅Zr₀.₅O₂ (ordered, in planes that alternate along c), on its own relaxed lattice, with a defect at (0, 0, 0) and (0.25, −0.25, 0.25) of the non-polar parent's cell, in a supercell of 168 sites, changing the defect", "The 180° wall on (010), with the tetragonal pattern reversed and the polar layers in register, which is locally Pbca, moving so that the threefold oxygens pass through the cations' plane, into the next tetrahedron along c, with Si in place of a cation paired with a vacancy of O, neutral, at (0, 0, 0) and (0.25, −0.25, 0.25) of the non-polar parent's cell, in a supercell of 168 sites, changing the crystal"], "lab_check": "No measured wall energy, barrier or binding energy was found for HfO₂ or ZrO₂, so these values are unchecked. Of the first twelve 180° walls calculated in Hf₀.₅Zr₀.₅O₂, the main method's lowest is the one that is locally Pbca, which is the one that has been imaged (PMC8814215). That is a weak test, since earlier calculations agree. A preprint's line scans find more La at two of HfO₂'s walls than in the domains (arXiv:2603.15041), and our mark, set beforehand, was that La paired with a vacancy binds by over 0.05 eV at more than half of the walls. It does so at four of the six that were calculated, one of them by only 0.07 eV, and the other two give no binding, since the vacancy hops. That too is weak, as it tests only a sign, and our rule for telling a hop was settled after those runs.", "doubts": ["Some of these results are doubtful; see the notes after them."], "frame": "The wall lies in the xy plane, with the domain A above it and B below, and a step moves it upwards, so that B grows. From the non-polar parent, A's cations are shifted against its anions towards +x, and B's towards −x, and at a 90° wall both towards +z as well. A row is a line of atoms along x.", "meanings": "The binding energy is how far the lowest of the wall's places lies below the defect deep in the domain that it prefers. It's about zero or negative for a defect that repels the wall. It's counted from the named site, and another may be far lower even in a domain. The highest climb is the largest rise from any place to a later one as the wall passes, where steps beyond those calculated are taken to have the clean barrier.", "binding_energy_eV": {"r²SCAN+rVV10": -0.027, "r²SCAN": -0.027, "PBEsol": -0.023, "LDA": -0.023, "HSE06": -0.027}, "energy_deep_in_B_less_that_deep_in_A_eV": {"r²SCAN+rVV10": 0.001, "r²SCAN": 0.0, "PBEsol": 0.0, "LDA": 0.001, "HSE06": 0.0}, "clean_wall's_barrier_eV": {"r²SCAN+rVV10": 0.743, "r²SCAN": 0.774, "PBEsol": 0.729, "LDA": 0.766, "HSE06": 0.849}, "barrier_of_the_step_through_the_defect_upwards_and_downwards_eV": {"r²SCAN+rVV10": [0.937, 0.396], "r²SCAN": [0.984, 0.418], "PBEsol": [0.718, 0.385], "LDA": [0.77, 0.393], "HSE06": [1.005, 0.433]}, "highest_climb_to_pass_the_defect_upwards_and_downwards_eV": {"r²SCAN+rVV10": [1.669, 1.668], "r²SCAN": [1.721, 1.721], "PBEsol": [1.474, 1.474], "LDA": [1.463, 1.462], "HSE06": [1.782, 1.783]}, "agreement": "The methods agree on the sign of the defect's binding energy to the wall, and span 15% of the largest value. The methods agree on the sign of the barrier of the step through the defect, as the mean of its two directions, less the clean wall's, and span 61% of the largest value. The methods agree on the sign of the highest climb to pass the defect, in the harder direction, less the clean wall's barrier, and span 26% of the largest value.", "as_the_wall_passes": {"states": ["defect deep in A", "wall 8.2 Å below the pair's middle", "top of band 1", "wall 3.2 Å below the pair's middle", "top of band 2", "wall 1.9 Å above the pair's middle", "top of band 3", "wall 6.9 Å above the pair's middle", "defect deep in B"], "energies_eV": {"r²SCAN+rVV10": [0.0, 0.027, 1.053, 0.315, 1.253, 0.856, 1.669, 0.06, 0.001], "r²SCAN": [0.0, 0.027, 1.08, 0.313, 1.297, 0.879, 1.721, 0.058, 0.0], "PBEsol": [0.0, 0.023, 1.006, 0.273, 0.991, 0.606, 1.474, 0.049, 0.0], "LDA": [0.0, 0.023, 1.05, 0.277, 1.047, 0.654, 1.463, 0.05, 0.001], "HSE06": [0.0, 0.027, 1.153, 0.307, 1.311, 0.878, 1.782, 0.054, 0.0]}}, "in_r²SCAN+rVV10": {"clean_wall_energy_mJ_per_m2": -31, "single_domain": {"lattice_Å": {"a": 5.251, "b": 5.039, "c": 5.063}, "change_of_polarisation_as_the_wall_passes_by_Berry_phases_µC_per_cm2": 134.4}, "deep_in_A": {"Si in place of Hf": {"distances_to_the_nearest_counter_ions_Å": [1.67, 1.67, 1.68, 1.68, 2.6, 2.66, 2.81, 3.6], "Bader_charge": 3.3}, "a vacancy of O": {"distances_of_the_nearest_counter_ions_from_the_empty_site_Å": [1.86, 1.93, 2.27, 3.16]}, "from_the_first_part_to_the_second_Å": [0.7, 1.98, -0.85], "furthest_move_of_a_host_atom": "O, by 0.77 Å"}, "deep_in_B": {"Si in place of Hf": {"distances_to_the_nearest_counter_ions_Å": [1.67, 1.67, 1.68, 1.68, 2.6, 2.66, 2.81, 3.6], "Bader_charge": 3.3}, "a vacancy of O": {"distances_of_the_nearest_counter_ions_from_the_empty_site_Å": [1.86, 1.92, 2.27, 3.16]}, "from_the_first_part_to_the_second_Å": [-0.7, 1.98, -0.85], "furthest_move_of_a_host_atom": "O, by 0.78 Å"}, "at_the_lowest_of_the_wall's_places": {"Si in place of Hf": {"distances_to_the_nearest_counter_ions_Å": [1.67, 1.67, 1.68, 1.68, 2.6, 2.66, 2.82, 3.61], "Bader_charge": 3.3}, "a vacancy of O": {"distances_of_the_nearest_counter_ions_from_the_empty_site_Å": [1.88, 1.93, 2.27, 3.17]}, "from_the_first_part_to_the_second_Å": [0.7, 1.99, -0.85], "furthest_move_of_a_host_atom": "O, by 0.77 Å"}}, "from_the_last_filled_level_to_the_first_empty_one_on_the_k-mesh_deep_in_A_deep_in_B_and_at_the_lowest_place_eV": {"r²SCAN+rVV10": [1.27, 1.29, 1.25], "HSE06": [1.91, 1.92, 1.88], "with_the_walls_and_no_defect": {"r²SCAN+rVV10": 4.6, "HSE06": 5.72}}, "structure_in_r²SCAN+rVV10": {"about": "The atoms within 3.9 Å of the first-named part of the defect at the lowest of the wall's places, in Å from it.", "atoms": ["Si 0.000 0.000 0.000", "O 0.871 -0.812 -1.176", "O 1.108 0.904 0.872", "O -1.137 0.843 -0.899", "O -0.943 -0.932 1.031", "O 1.486 -1.644 1.363", "O -1.326 1.596 1.666", "O -1.570 -1.792 -1.513", "Zr 2.451 -0.047 2.436", "Zr 2.403 2.494 -0.103", "Zr -2.417 -0.077 2.485", "Zr -2.399 2.508 0.183", "Hf -0.002 -2.464 2.467", "Zr -2.455 -0.107 -2.488", "Zr 2.519 -0.065 -2.443", "Hf 0.058 -2.549 -2.473", "O 0.708 -0.633 3.478", "Hf 0.089 2.700 -2.475", "Zr 2.664 -2.743 0.183", "Zr -2.660 -2.756 -0.103", "O 3.614 0.871 -0.999"]}, "notes_on_the_results": {"doubts": ["Deep in A the defect shifted 1 of the rows beside it by over a third of a reversal.", "Deep in B the defect shifted 1 of the rows beside it by over a third of a reversal.", "Band 3 has more humps than its images resolve, so a lower form or path may have been missed."]}, "run_times": ["r²SCAN+rVV10 relaxation of the unit cell in our DFT code, with starts or steps proposed by the learned potential PET-MAD, and its Berry phases (12 atoms): 55 s on 8 vCPUs (AMD EPYC).", "r²SCAN+rVV10 relaxations and elastic bands of a clean wall in our DFT code, with starts or steps proposed by the learned potential PET-MAD (84 atoms): 2,424 s on 8 vCPUs (AMD EPYC).", "r²SCAN+rVV10 single points in our DFT code, with a search for lower electronic states (84 atoms): 437 s on 8 vCPUs (AMD EPYC).", "r²SCAN+rVV10 relaxations and elastic bands of the clean wall in the defect's cell, in our DFT code, with starts or steps proposed by the learned potential PET-MAD (168 atoms): 2,375 s on 16 vCPUs (AMD EPYC).", "r²SCAN+rVV10 relaxations of the defect with the wall at one place, in our DFT code, with starts or steps proposed by the learned potential PET-MAD, 6 runs (167 atoms): 447 to 1,610 s each on 16 vCPUs (AMD EPYC 9755, AMD EPYC 9R45, Intel Xeon, Intel Xeon Platinum 8259CL).", "r²SCAN+rVV10 relaxations in our DFT code, where the defect's forms at the wall's places differed, from each other's, 2 runs (167 atoms): 4 to 882 s each on 16 vCPUs (Intel Xeon, Intel Xeon 6975P-C).", "a search by the learned potential PET-MAD for forms of the defect with one anion moved far, and r²SCAN+rVV10 relaxations in our DFT code of any low ones, 6 runs (167 atoms): 720 to 1,880 s each on 16 vCPUs (AMD EPYC, Intel Xeon).", "r²SCAN+rVV10 elastic bands of one step of the wall, in our DFT code, with starts or steps proposed by the learned potential PET-MAD, 3 runs (167 atoms): 1,764 to 4,789 s each on 16 vCPUs (AMD EPYC, Intel Xeon).", "r²SCAN+rVV10 single points in our DFT code, with a search for lower electronic states, 2 runs (167 to 168 atoms): 890 to 5,492 s each on 16 vCPUs (AMD EPYC).", "r²SCAN relaxation of the unit cell in our DFT code, with starts or steps proposed by the learned potential PET-MAD, and its Berry phases (12 atoms): 61 s on 8 vCPUs (AMD EPYC).", "r²SCAN single points in our DFT code, with a search for lower electronic states, 2 runs (167 to 168 atoms): 510 to 1,346 s each on 16 vCPUs (AMD EPYC).", "PBEsol relaxation of the unit cell in our DFT code, with starts or steps proposed by the learned potential PET-MAD, and its Berry phases (12 atoms): 62 s on 8 vCPUs (AMD EPYC).", "PBEsol single points in our DFT code, with a search for lower electronic states, 2 runs (167 to 168 atoms): 117 to 458 s each on 16 vCPUs (AMD EPYC).", "LDA relaxation of the unit cell in our DFT code, with starts or steps proposed by the learned potential PET-MAD, and its Berry phases (12 atoms): 55 s on 8 vCPUs (AMD EPYC).", "LDA single points in our DFT code, with a search for lower electronic states, 2 runs (167 to 168 atoms): 130 to 431 s each on 16 vCPUs (AMD EPYC).", "HSE06 relaxation of the unit cell in our DFT code, with starts or steps proposed by the learned potential PET-MAD (12 atoms): 60 s on 8 vCPUs (AMD EPYC).", "HSE06 single points in our DFT code, with a search for lower electronic states (168 atoms): 93 s on one H200.", "HSE06 single points in our DFT code, with a search for lower electronic states (167 atoms): 7,318 s on 16 vCPUs (AMD EPYC)."]}